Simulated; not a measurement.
{"formula": "GeAs4S8", "space_group": "F-43m", "property": "second-order optical susceptibility", "method": {"name": "r²SCAN perturbation theory to third order, for the electrons at low frequency with the ions held", "program": "The DFT code, with our own scripts for the figures over directions", "known_error": "In our tests on CdTe, ZnGeP₂, GaAs and ZnO, whose gaps in r²SCAN are under 1.5 eV, the largest entries were 1.2, 1.2, 1.35 and 3.2 times those measured with infrared light (ZnO's by Zu et al., arXiv:2304.14532), and a smaller entry was far rougher."}, "notes": ["The response has local fields but no excitons, and keeps r²SCAN's own gap, which is about 1.4 eV on its k-mesh, though a mesh can miss the band edges.", "d is half of χ⁽²⁾, in Voigt's notation with x, y and z along a, b and c. Symmetry, and Kleinman's at low frequency, gives the entries that aren't listed, and all change sign in the inverted crystal.", "A powder's d is Kurtz and Perry's root mean square over orientations, which ignores phase matching. The largest d is a size, without its sign.", "A direction in square brackets is a lattice vector's."], "caution": "The crystal's structure or ground state is in some doubt; see the notes after the results.", "values": {"powder_d_pm_per_V": 16.0, "largest_d_with_pump_and_harmonic_polarised_alike_pm_per_V": 21.8, "light_polarised_for_that_d": "along [111]", "d_pm_per_V": {"d14": -18.9}, "refractive_index": 3.224, "miller_ratio_pm_per_V": 0.019}, "structure": {"cell": {"a": 10.576}, "sites": [["Ge", "4a", 0, 0, 0], ["As", "16e", 0.3857, 0.3857, 0.3857], ["S", "16e", 0.1213, 0.1213, 0.1213], ["S", "16e", 0.615, 0.615, 0.615]], "relaxed_in": "r²SCAN", "starting_structure": "a calculated one from the Open Quantum Materials Database"}, "ground_state": {"method": "r²SCAN", "program": "dft", "energy_above_hull_meV_per_atom": 93, "magnetic_order": "none"}, "notes_on_the_results": {"notes": ["Miller's ratio is the powder's d over the cube of the mean linear susceptibility. The run bounds its own numerical error at 0.01 pm/V in an entry of d.", "The tests that give the known error had no molecular crystal.", "The remaining notes are on the crystal's structure and ground state.", "In a separate calculation of its elastic constants at 0 K, a strain lowered the structure's energy, so it came out mechanically unstable. These values are for it undistorted.", "In our tests on crystals of molecules, so narrow a gap in r²SCAN was typically 25 to 40% narrower than HSE06's, which may itself be too narrow."]}, "run_times": {"this_property": ["r²SCAN DFPT Raman tensors and χ⁽²⁾ with their ground state (13 atoms, 3×3×3 k-mesh, 5×5×5 k-mesh for the density and further k-points of its own for the field's response): 2.1 min on 16 vCPUs (AMD EPYC)."]}}